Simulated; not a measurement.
{"formula": "Ba5(PO4)3F", "space_group": "P6_3/m", "property": "effective masses", "method": {"name": "r²SCAN without spin–orbit coupling or phonons, as the bare bands' conductivity masses, averaged over each edge's carriers at 300 K", "program": "The DFT code and BoltzTraP2 26.3.1", "known_error": "We have no test on bands as narrow as its holes', whose masses depend strongly on the functional, and whose real carriers often hop as small polarons, while in our tests the electrons' masses of 12 semiconductors were 8% off HSE06's."}, "notes": ["A carrier's mass is the harmonic mean over directions.", "The distance to the next band is the least at one k-point, among the states within 0.1 eV of the edge.", "Values are capped at 50 mₑ. A heavier mass is only rough, and the interpolation's noise can make it far too light.", "The remaining notes are on the crystal's structure and ground state.", "The gap in r²SCAN is typically 20 to 30% too narrow, by our tests."], "structure": {"cell": {"a": 10.186, "c": 7.757}, "sites": [["Ba", "4f", "1/3", "2/3", 0.0001], ["Ba", "6h", 0.2597, 0.0193, 0.25], ["P", "6h", 0.0339, 0.6317, 0.25], ["O", "6h", 0.1194, 0.5417, 0.25], ["O", "6h", 0.4797, 0.3406, 0.25], ["O", "12i", 0.0812, 0.7339, 0.0881], ["F", "2a", 0, 0, 0.25]], "relaxed_in": "r²SCAN", "starting_structure": "a calculated one from the Materials Project"}, "values": {"electron_mass_mₑ": 0.53, "electron_masses_by_direction_mₑ": {"in the ab plane": 0.56, "along c": 0.5}, "electron_density_of_states_mass_mₑ": 0.52, "effective_density_of_conduction_states_at_300_K_per_cm3": 9.5e+18, "conduction_bottom_at": "Γ", "distance_to_the_next_conduction_band_eV": 0.62, "hole_mass_mₑ": 11, "hole_masses_by_direction_mₑ": {"in the ab plane": "over 50", "along c": 4.0}, "hole_density_of_states_mass_mₑ": 12, "effective_density_of_valence_states_at_300_K_per_cm3": 9.8e+20, "valence_top_at": "M", "distance_to_the_next_valence_band_eV": 0.0}, "ground_state": {"method": "r²SCAN", "program": "dft", "energy_above_hull_meV_per_atom": 0, "magnetic_order": "none"}, "notes_on_the_results": {"notes": ["Holes, whose edge lies at M: 65 mₑ in the ab plane and 4.01 along c, with a harmonic mean of 10.7. Their density-of-states mass, with all bands and valleys, is 11.5 mₑ. At the edge's own wavevector, the next band lies 0.06 eV lower. Among the states within 0.1 eV of the edge, that vertical distance falls to zero.", "The remaining notes are on the crystal's structure and ground state.", "The crystal's relaxation began in space group P6_3 with 42 atoms in the primitive cell, and ended within 0.03 Å of the higher symmetry of space group P6_3/m."]}, "run_times": {"this_property": ["r²SCAN single point with band energies, 5 runs (42 atoms, 3×3×3 k-mesh): from 20 s (bands at 16 k-points) to 6.0 min (bands at 320 k-points) on 16 vCPUs, summing to 13 min.", "BoltzTraP2, band interpolation and Boltzmann transport (42 atoms, 19 bands, 93 irreducible k-points): 6 s on 4 vCPUs (AMD EPYC).", "Together these used 3.4 vCPU-hours."]}}